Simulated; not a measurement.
{"material": "amorphous Si₇₉N₁₆H₅ at 2.418 g/cm³", "nominal_atomic_percent": {"H": 5.0, "N": 16.0, "Si": 79.0}, "how_its_cells_were_made": "Learned potentials (NEPs) cooled 6 melts of about 105 atoms (starting temperature 2800 to 3200 K) at 6.5 to 390 K/ps, at the stated density. Of several coolings of each, the amorphous one of lowest energy was annealed by the learned potential PET-MAD. The amorphous ones were 6 from NEP89. VASP, in r²SCAN+rVV10 without spin, then relaxed each glass's atoms at 0 K. Springs hindered gas molecules from forming while it was hot. The density is an input. So fast a quench leaves far more dangling bonds than a real film has, and the composition may really crystallise or unmix.", "cells": 6, "density": {"method": "It's an input.", "g_per_cm3": 2.42}, "pressure": {"method": "The static pressure at that density, in r²SCAN+rVV10 by our DFT code.", "known_error": "It was within 1.5 GPa of VASP's in 19 films. It depends on the quench, and isn't a prediction of a deposited film's stress.", "gpa": 0.3}, "thermal_conductivity": {"method": "Calculated by the harmonic theory of Allen and Feldman, in r²SCAN+rVV10 without spin, by our plane-wave PAW DFT code. That relaxed each cell's atoms again at its volume, to 0.003 eV/Å, and found its force constants by perturbation theory, at 500 eV and the k-point (¼, ¼, ¼). They were interpolated to 4×4×4 wavevectors, with the long-ranged forces of the Born charges. Those forces are left out in cells 2, 3, 4, 5 and 6, where the filled and empty levels at that k-point, which may be a defect's, lie within 0.5 eV, and the levels there are smeared by 0.05 eV. A mode's diffusivity sums its couplings to the others by the heat flux, and we gave that sum's delta function a Gaussian's standard deviation of 1.2 meV, which is four spacings of the lower half of the modes. The modes have Bose–Einstein statistics, and the structure is frozen at every temperature. Anharmonicity, the long free paths of sound waves, any electrons' heat and a film's interfaces are left out.", "known_error": "It failed its check, and can read far too low. For 17 films of silicon nitride, silicon and carbon at room temperature, it gave a median 0.7 of the measured value, and 0.4 to 1.0 for eight in ten. It told them apart no better than one constant does. Hydrogenated silicon came out at a third of the measured value, and a bulk diamond-like carbon at under a tenth. Three carbon films read 0.8 to 1.5 at room temperature, and 0.4 to 0.9 at 100 K.", "numerical_tests": "In tests on ten networks' cells, more k-points moved the value at 300 K by 1% or less, and the Born charges' forces by up to 3%. Twice the atoms raised silicon's by 11%. VASP's force constants, with our own sum, agreed within about 1% in one cell.", "cautions": ["Some of these results are doubtful; see the notes after them."], "at_300_k_w_per_m_k": 0.751, "its_standard_error_over_the_cells": 0.02, "by_cell_at_300_k_w_per_m_k": {"1": 0.775, "2": 0.734, "3": 0.693, "4": 0.747, "5": 0.75, "6": 0.809}, "thermal_diffusivity_at_300_k_mm2_per_s": 0.422, "by_temperature_w_per_m_k": {"100 K": 0.429, "150 K": 0.578, "200 K": 0.665, "250 K": 0.718, "300 K": 0.751, "400 K": 0.789, "500 K": 0.808, "600 K": 0.819}, "notes_on_the_results": {"cautions": ["In cells 1 and 6, halving or doubling the Gaussian changes the value at 300 K by 11 to 13%.", "In every cell, halving or doubling the Gaussian changes the value at 100 K by 12 to 22%."]}}, "minimum_thermal_conductivity": {"method": "Cahill and Pohl's formula, for comparison, with the speeds of sound from Voigt's averages of VASP's r²SCAN+rVV10 elastic constants. For those a learned potential proposed how the ions follow a strain.", "known_error": "For 17 films, the value at 300 K was a median 0.75 of the measured one, and 0.55 to 1.5 for eight in ten. It told them apart no better than one constant does.", "longitudinal_and_transverse_speeds_km_per_s": [7.88, 4.52], "at_300_k_w_per_m_k": 1.1, "at_high_temperature_w_per_m_k": 1.4}, "thermodynamics": {"method": "Our harmonic sums over the same r²SCAN+rVV10 modes of our DFT code, at constant volume.", "known_error": "They weren't checked against measurements. They leave out anharmonicity, expansion, the glass transition and the configurational entropy.", "heat_capacity_j_per_g_k": {"100 K": 0.271, "150 K": 0.439, "200 K": 0.57, "250 K": 0.666, "300 K": 0.736, "400 K": 0.828, "500 K": 0.882, "600 K": 0.916}, "vibrational_entropy_at_300_k_j_per_k_and_mole_of_atoms": 17.2, "zero_point_energy_mev_per_atom": 78.9}, "vibrations": {"method": "Our sums over the same harmonic r²SCAN+rVV10 modes and Allen–Feldman diffusivities of our DFT code, with the cells pooled. A participation ratio is 1 where all atoms share a mode's energy equally.", "known_error": "They weren't checked against measurements. In four cells of various glasses, VASP's wavenumbers agreed within about 5 cm⁻¹ (root mean square). So small a cell describes the lowest band poorly, and overstates a localised mode's participation ratio.", "columns": ["per cent of the modes", "their mean diffusivity in mm²/s", "per cent of the conductivity at 300 K", "their mean participation ratio at Γ", "per cent of the infrared intensity at Γ, by the Born charges of cell 1"], "by_wavenumber_per_cm": {"0 to 100": [3.3, 1.659, 17.5, 0.37, 0.2], "100 to 200": [20.7, 0.589, 38.2, 0.49, 1.1], "200 to 300": [13.7, 0.549, 21.9, 0.49, 1.4], "300 to 400": [16.8, 0.33, 14.5, 0.43, 4.3], "400 to 500": [19.8, 0.144, 6.5, 0.32, 5.8], "500 to 600": [9.3, 0.057, 1.0, 0.16, 3.0], "600 to 700": [2.7, 0.021, 0.1, 0.06, 2.5], "700 to 800": [2.9, 0.016, 0.1, 0.04, 15.6], "800 to 900": [4.8, 0.026, 0.1, 0.06, 37.5], "900 to 1000": [3.5, 0.025, 0.1, 0.05, 16.2], "1000 to 1100": [0.6, 0.009, 0.0, 0.04, 4.0], "1100 to 1200": [0.2, 0.0, 0.0, 0.02, 1.6], "1200 to 1300": [0.1, 0.0, 0.0, 0.01, 0.0], "1500 to 1600": [0.1, 0.0, 0.0, 0.01, 0.0], "2000 to 2100": [0.6, 0.0, 0.0, 0.01, 0.0], "2100 to 2200": [0.6, 0.0, 0.0, 0.01, 3.8], "2200 to 2300": [0.3, 0.001, 0.0, 0.01, 2.6], "3400 to 3500": [0.1, 0.0, 0.0, 0.01, 0.5]}}, "run_times": ["r²SCAN+rVV10 relaxation, perturbation theory with a field and Allen–Feldman sums in our DFT code (105 atoms): 1,010 s on 16 vCPUs (AMD EPYC).", "r²SCAN+rVV10 relaxation, perturbation theory and Allen–Feldman sums in our DFT code, 5 runs (104 to 105 atoms): 649 to 805 s each on 16 vCPUs (AMD EPYC)."]}